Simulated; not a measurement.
{"formula": "Ba4Ta2O9", "space_group": "P6_3/m", "property": "surface energy and band edges", "of": {"face": "(1 0 -1 0)", "termination": "2 Ba (out of Ba2Ta2), with 2 O at 0.12 Å, O at 0.74 Å, O at 1.26 Å, 2 Ta (out of Ba2Ta2) at 1.76 Å and 2 O at 2.21 Å beneath it as cut"}, "method": {"name": "r²SCAN on a slab, with HSE06 for the band edges that are marked so", "program": "dft", "known_error": "In our tests on ten faces, ionisation energies were on average 0.4 eV off in HSE06 and 0.8 in r²SCAN, and up to 1.1 and 1.7 too low (MgO), and seven faces' affinities 0.3 and 0.4 eV off on average, and up to 0.9 and 1.2; the surface energy is untested."}, "notes": ["The band edges are the crystal's own, and leave out the face's states in the gap.", "The cut isn't flat, but goes round some atoms.", "The cut breaks 19.9 Ba–O (2.63 to 3.36 Å) bonds per nm², for the two new faces together.", "The slab is bare and stoichiometric. A learned potential (PET-OMat) chose its cut and starting positions, from which r²SCAN relaxed it, with its middle held. A reconstruction may have been missed.", "The values leave out spin–orbit coupling.", "The remaining notes are on the crystal's structure and ground state.", "In a wide-gap oxide of Ti, V, Nb, Ta, Mo or W, the gap in r²SCAN is typically 0 to 15% below the measured edge of absorption, by our tests."], "values": {"surface_energy_J_per_m2": 0.83, "ionisation_energy_eV": 4.1, "electron_affinity_eV": -0.49, "ionisation_energy_hse06_eV": 4.81, "electron_affinity_hse06_eV": -0.78, "filled_surface_states_above_valence_top_eV": 0.42, "tensile_surface_stress_averaged_over_directions_N_per_m": 0.8, "outer_atoms_move_out_from_slab_middle_A": {"Ba": -0.24}}, "structure": {"cell": {"a": 6.095, "c": 16.527}, "sites": [["Ba", "2a", 0, 0, 0.25], ["Ba", "2b", 0, 0, 0], ["Ba", "4f", "1/3", "2/3", 0.1336], ["Ta", "4f", "1/3", "2/3", 0.6596], ["O", "6h", 0.4738, 0.046, 0.25], ["O", "12i", 0.109, 0.3562, 0.6084]], "relaxed_in": "r²SCAN", "starting_structure": "a calculated one from the Materials Project", "slab": {"atoms": 90, "thickness_A": 15.8, "surface_cell": {"a": 6.09, "b": 16.53, "gamma": 90.0}}}, "ground_state": {"method": "r²SCAN", "program": "dft", "energy_above_hull_meV_per_atom": 0, "magnetic_order": "none"}, "notes_on_the_results": {"notes": ["The slab's lowest empty level lies 1.1 eV below the crystal's conduction band. It isn't counted as a state of the face, since it is bound by under 0.7 eV, if at all, and so probably spreads into the vacuum."]}, "run_times": {"this_property": ["The learned potential PET-OMat, first guess at the structure, which DFT may not use (30 atoms): 13 s on 4 vCPUs (AMD EPYC).", "The learned potential PET-OMat, screening and relaxations of candidate slabs, 4 runs: from 2.4 min (at most 128 atoms, 1 face) to 10 min (at most 128 atoms, 11 faces) on 16 vCPUs, summing to 23 min.", "r²SCAN relaxation in a fixed cell, 6 runs (cell with vacuum): from 3.2 min (60 atoms, 6 k-points, 8 steps) to 93 min (180 atoms, 3 k-points, 24 steps) on 16 vCPUs, summing to 2.3 h.", "r²SCAN single point, 8 runs: from 19 s (60 atoms, 16 k-points) to 15 min (180 atoms, 4 k-points, cell with vacuum) on 16 vCPUs, summing to 27 min.", "r²SCAN single point, 3 runs: from 19 s (30 atoms, 32 k-points) to 2.8 min (60 atoms, 2 k-points, cell with vacuum) on 4 vCPUs (AMD EPYC), summing to 3.5 min.", "r²SCAN single point with band energies, 3 runs (cell with vacuum): from 5.0 min (90 atoms, 8 k-points, bands at 14 k-points) to 21 min (180 atoms, 4 k-points, bands at 11 k-points) on 16 vCPUs, summing to 35 min.", "r²SCAN single point with band energies, 2 runs (30 atoms, bands at 1 k-point): 13 s (18 k-points) and 13 s (32 k-points) on 4 vCPUs (AMD EPYC).", "HSE06 single point with band energies (30 atoms, 18 k-points, bands at 1 k-point): 99 s on 16 vCPUs (AMD EPYC).", "HSE06 single point, 2 runs (60 atoms, cell with vacuum): 21 min (2 k-points) and 22 min (4 k-points) on 16 vCPUs.", "Together these used 71 vCPU-hours.", "These runs were for 3 cuts of its faces together."]}}